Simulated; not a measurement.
{"formula": "Ba3Ag3Al8", "space_group": "Immm", "property": "electric field gradients and quadrupole couplings", "method": {"name": "r²SCAN", "program": "dft", "known_error": "In our tests on 74 crystals, 83 quadrupole couplings of various elements lay typically 10% from the measured ones, and within 25% four times in five, though small ones can be far off."}, "notes": ["The gradients are for atoms at rest. Vzz is the tensor's principal value of largest size. A coupling is the size of eQVzz/h, for the isotope's tabulated quadrupole moment Q (Stone, IAEA, INDC(NDS)-0833, 2021). A site's number counts its element's sites in the structure's order."], "caution": "Some of these results are doubtful; see the notes after them.", "structure": {"cell": {"a": 4.459, "b": 11.972, "c": 12.932}, "sites": [["Ba", "2a", 0, 0, 0], ["Ba", "4i", 0, 0, 0.2958], ["Ag", "2d", 0.5, 0, 0.5], ["Ag", "4h", 0, 0.2317, 0.5], ["Al", "8l", 0, 0.3013, 0.1075], ["Al", "8l", 0, 0.3094, 0.3122]], "relaxed_in": "r²SCAN", "starting_structure": "a calculated one from the Alexandria database"}, "values": {"sites": {"Ba1": {"Vzz_1e21_V_per_m2": -10.9, "asymmetry": 0.92, "isotope": "137Ba", "quadrupole_coupling_size_MHz": 62.3, "highest_NQR_line_MHz": 35.3}, "Ba2": {"Vzz_1e21_V_per_m2": 11.5, "asymmetry": 0.43, "isotope": "137Ba", "quadrupole_coupling_size_MHz": 65.4, "highest_NQR_line_MHz": 33.7}, "Ag1": {"Vzz_1e21_V_per_m2": 10.7, "asymmetry": 0.27}, "Ag2": {"Vzz_1e21_V_per_m2": 8.36, "asymmetry": 0.14}, "Al1": {"Vzz_1e21_V_per_m2": 0.92, "asymmetry": 0.82, "Vzz_axis": "towards a neighbouring Ag", "isotope": "27Al", "quadrupole_coupling_size_MHz": 3.27, "highest_NQR_line_MHz": 0.892}, "Al2": {"Vzz_1e21_V_per_m2": -1.88, "asymmetry": 0.06, "Vzz_axis": "towards a neighbouring Ag", "isotope": "27Al", "quadrupole_coupling_size_MHz": 6.67, "highest_NQR_line_MHz": 2.0}}}, "ground_state": {"method": "r²SCAN", "program": "dft", "energy_above_hull_meV_per_atom": 79, "magnetic_order": "none"}, "notes_on_the_results": {"notes": ["By Löwdin's projections, Al1's p orbital along the axis of Vzz holds 0.81 electrons, and the two across it 0.81 each on average; Al2's p orbital along the axis of Vzz holds 0.80 electrons, and the two across it 0.70 each on average. These counts move charge from anions to cations, so they compare only between sites with like neighbours, and to about 0.03 electron. In our tests an imbalance of under 0.2 electron followed the gradient poorly.", "At Ba1, Ba2, Ag1 and Ag2, a coarser mesh of k-points may change the gradient by up to a quarter, or by 0.04 × 10²¹ V/m² where it is small.", "Where the asymmetry is near 1, Vzz's sign and axis say little."]}, "run_times": {"this_property": ["r²SCAN single point with electric field gradients, 2 runs (14 atoms): 15 s (288 k-points) and 18 s (576 k-points) on 16 vCPUs (Intel Xeon).", "r²SCAN single point (14 atoms, 288 k-points): 14 s on 16 vCPUs (Intel Xeon).", "Together these used 13 vCPU-minutes."]}}